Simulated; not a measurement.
{"material": "amorphous Ge₁₉Sn₅Se₇₆", "nominal_atomic_percent": {"Ge": 19.0, "Se": 76.0, "Sn": 5.0}, "how_its_cells_were_made": "A learned potential (a NEP) cooled 6 melts of about 100 atoms (starting temperature 1200 K) at 0.7 K/ps, under 0.3 GPa, and another, PET-MAD, annealed them. VASP, in r²SCAN+rVV10 without spin, then relaxed each glass's atoms and volume at 0 K. The melts were cooled under a load, which was chosen to bring six trial glasses near their measured densities. So fast a quench leaves more disorder than a real glass has, and the composition may really crystallise or unmix.", "cell": "Number 5 of 6. One cell's values scatter about the glass's.", "atoms_in_the_cell": {"Ge": 19, "Se": 76, "Sn": 5}, "structure": {"method": "A learned potential's quench, last relaxed in r²SCAN+rVV10 by our DFT code.", "cubic_cell_side_angstrom": 14.711, "positions_angstrom": {"Ge": [[14.04, 11.99, 9.96], [6.91, 8.62, 7.0], [14.1, 10.19, 0.84], [1.93, 11.64, 3.33], [12.23, 3.08, 11.67], [1.74, 11.52, 8.13], [3.84, 1.89, 9.89], [11.77, 12.54, 1.72], [0.77, 5.76, 5.77], [13.58, 3.81, 0.11], [6.48, 9.81, 10.68], [3.91, 14.4, 3.56], [5.52, 11.98, 12.7], [5.0, 6.45, 4.69], [3.51, 4.54, 12.31], [8.7, 14.64, 6.83], [2.39, 13.58, 11.16], [10.19, 14.16, 4.17], [11.06, 10.35, 8.85]], "Se": [[0.3, 12.75, 11.97], [6.78, 3.23, 7.25], [6.52, 13.73, 7.06], [8.04, 9.08, 14.69], [12.16, 11.2, 14.53], [13.68, 7.28, 5.78], [1.06, 9.98, 4.83], [9.61, 8.43, 3.9], [1.56, 5.42, 3.54], [8.47, 6.92, 0.72], [5.45, 12.6, 3.87], [9.58, 0.79, 8.84], [9.36, 9.37, 12.79], [8.21, 8.24, 11.09], [0.17, 8.5, 14.1], [8.35, 10.39, 6.37], [2.5, 8.89, 14.68], [14.61, 6.3, 9.6], [13.33, 9.54, 2.98], [0.9, 4.99, 14.67], [2.45, 6.78, 7.08], [3.09, 1.28, 7.73], [8.84, 11.16, 8.52], [4.16, 11.16, 2.54], [3.51, 12.37, 9.45], [5.33, 9.09, 8.72], [5.69, 8.71, 4.98], [10.4, 7.22, 2.03], [10.46, 3.47, 6.52], [4.79, 1.77, 4.18], [0.54, 9.89, 9.58], [1.02, 0.25, 1.39], [11.45, 8.24, 9.83], [1.2, 5.11, 12.35], [4.04, 4.25, 9.99], [7.45, 3.01, 14.62], [5.3, 3.53, 0.66], [8.14, 0.96, 0.82], [0.0, 13.12, 7.98], [3.34, 0.2, 1.29], [6.72, 5.12, 3.75], [8.72, 1.21, 4.78], [11.06, 5.14, 8.07], [3.84, 13.58, 13.01], [4.23, 5.34, 6.64], [8.08, 6.61, 7.41], [1.91, 13.66, 4.6], [9.49, 12.72, 2.42], [8.63, 3.96, 11.08], [12.45, 0.12, 1.46], [6.75, 12.38, 14.7], [3.77, 6.95, 0.17], [4.84, 6.43, 12.8], [12.33, 5.43, 12.12], [4.79, 9.76, 12.36], [12.32, 10.28, 6.91], [1.12, 11.79, 1.06], [8.18, 14.06, 13.82], [3.84, 2.67, 13.76], [10.4, 13.1, 6.25], [13.03, 11.83, 3.64], [3.13, 7.13, 3.36], [13.3, 2.25, 9.74], [2.84, 10.41, 6.37], [9.98, 2.36, 12.14], [10.66, 4.64, 4.48], [1.92, 1.21, 11.08], [13.57, 3.22, 2.43], [7.0, 12.14, 10.84], [13.48, 1.94, 13.35], [12.45, 0.15, 3.81], [11.76, 12.03, 10.44], [1.05, 2.4, 2.52], [11.64, 5.11, 14.36], [5.81, 0.84, 10.68], [0.07, 3.57, 6.33]], "Sn": [[13.45, 8.23, 8.18], [5.34, 1.24, 6.6], [8.72, 6.26, 4.92], [13.47, 4.39, 8.37], [7.58, 2.26, 9.47]]}}, "density": {"method": "The volume that VASP's r²SCAN+rVV10 gave after the learned potential's quench.", "known_error": "It was about 4% under the measured density in 32 chalcogenide glasses and films.", "g_per_cm3": 4.16}, "thermal_conductivity": {"method": "Calculated by the harmonic theory of Allen and Feldman, in r²SCAN+rVV10 without spin, by our plane-wave PAW DFT code. That relaxed the cell's atoms again at its volume, to 0.003 eV/Å, and found its force constants by perturbation theory, at 300 eV and Γ. They were interpolated to 4×4×4 wavevectors, with the long-ranged forces of the Born charges. A mode's diffusivity sums its couplings to the others by the heat flux, and we gave that sum's delta function a Gaussian's standard deviation of 0.39 meV, which is four spacings of the lower half of the modes. The modes have Bose–Einstein statistics, and the structure is frozen at every temperature. Anharmonicity, the long free paths of sound waves, any electrons' heat and a film's interfaces are left out.", "known_error": "It usually reads low, and it failed its check on changes. For about 35 chalcogenide glasses and films at room temperature, it gave a median of about 0.75 of the measured value, and 0.6 to 1.15 for eight in ten. Most bulk selenides read about 0.7, as did Ge₂Sb₂Te₅, the best-measured film, while one laboratory's films and two Te-rich glasses mostly read high. It followed the changes among bulk Ge–Ga–Se glasses, but among like tellurides it did worse than assuming none. Other temperatures are unchecked, and many such glasses soften or crystallise below 600 K.", "at_300_k_w_per_m_k": 0.133, "along_x_y_and_z_at_300_k_w_per_m_k": [0.146, 0.117, 0.136], "by_temperature_w_per_m_k": {"100 K": 0.12, "150 K": 0.127, "200 K": 0.13, "250 K": 0.132, "300 K": 0.133, "400 K": 0.134, "500 K": 0.135, "600 K": 0.135}}, "dielectric_response": {"method": "Perturbation theory in r²SCAN+rVV10 by our DFT code, on one shifted k-point, with the ions' part from the harmonic modes at Γ. One soft mode can dominate that part in a cell.", "known_error": "These weren't checked against measurements, and defect levels in a quenched cell's gap can inflate them. In 99 chalcogenide cells the electronic constant was a median 6% above that of a method in VASP, and the static one 9%.", "electronic_dielectric_constant": 5.98, "static_dielectric_constant": 7.71, "mean_born_charges_e": {"Ge": 2.32, "Se": -0.76, "Sn": 2.82}}, "run_times": ["r²SCAN+rVV10 relaxation, perturbation theory with a field and Allen–Feldman sums in our DFT code (100 atoms): 1,344 s on 16 vCPUs (AMD EPYC)."]}